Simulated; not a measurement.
{"formula": "SrRuO4", "space_group": "I4_1/amd", "property": "dielectric response", "method": {"name": "r²SCAN finite displacements for the vibrations and the Born charges, by forces and Berry phases, and HSE06 perturbation theory for the electronic permittivity, at 0 K, in its magnetic order", "program": "dft", "known_error": "In our tests of this method on magnetic insulators in which HSE06 gave a value, most of them with a U, the electronic permittivity was typically 5% from the measured one (12 crystals, whose mean errors reached 10%), and the static one typically 7% (15, many measured at room temperature, whose mean errors reached 21%), but no tested crystal had a moment on a 4d or 5d metal."}, "notes": ["Perturbation theory here doesn't take r²SCAN with spin, so the electronic permittivity is HSE06's, on the same structure.", "The indices and the reflectance, at normal incidence, hold well below the gap and above the vibrations, and the polarisability is by Clausius and Mossotti's relation. A single permittivity is a mean over directions, and the single index and the reflectance follow from the mean electronic permittivity. The principal indices are listed lowest first, and the birefringence is their spread.", "Tensors have x along a and y in the plane of a and b, and a Born tensor is that of the atom at its site's listed position, with a row for each direction of the field.", "The listed frequencies are harmonic, at Γ and transverse, with each degenerate set given once. Stability away from Γ wasn't calculated.", "The remaining notes are on the crystal's structure and ground state.", "r²SCAN can choose the wrong magnetic order, or give one to a crystal that really has none."], "caution": "Some of these results are doubtful; see the notes after them.", "values": {"static_permittivity": 9.24, "electronic_permittivity": 3.27, "ionic_permittivity": 5.97, "refractive_index": 1.81, "principal_refractive_indices": [1.765, 1.765, 1.893], "birefringence": 0.128, "reflectance_below_the_gap": 0.083, "electronic_polarisability_Å3_per_formula_unit": 10.2, "static_permittivity_tensor": [[7.06, 0, 0], [0, 7.06, 0], [0, 0, 13.6]], "electronic_permittivity_tensor": [[3.11, 0, 0], [0, 3.11, 0], [0, 0, 3.58]], "born_charges_e": [{"site": "Sr", "mean": 2.95, "tensor": [[2.71, 0, 0], [0, 2.71, 0], [0, 0, 3.45]]}, {"site": "Ru", "mean": 3.42, "tensor": [[3.13, 0, 0], [0, 3.13, 0], [0, 0, 4.0]]}, {"site": "O", "mean": -1.59, "tensor": [[-0.73, 0, 0], [0, -2.19, -0.94], [0, -0.88, -1.86]]}], "infrared_active_frequencies_cm-1": [133, 155, 204, 210, 245, 775, 794], "permittivity_that_each_adds": [1.19, 3.01, 0.37, 0.65, 0.11, 0.42, 0.23], "other_optical_frequencies_cm-1": [49, 74, 97, 117, 127, 169, 174, 216, 268, 274, 277, 304, 350, 790, 792, 855, 876], "highest_polar_longitudinal_frequency_cm-1": 874}, "structure": {"origin_choice": 2, "cell": {"a": 7.677, "c": 6.76}, "sites": [["Sr", "4a", 0, 0.75, 0.125], ["Ru", "4b", 0, 0.25, 0.375], ["O", "16h", 0, 0.0707, 0.2106]], "relaxed_in": "r²SCAN", "starting_structure": "a calculated one from the Alexandria database"}, "ground_state": {"method": "r²SCAN", "program": "dft", "energy_above_hull_meV_per_atom": 28, "magnetic_order": "antiferromagnetic"}, "notes_on_the_results": {"notes": ["Of the 5.97 that the ions add to the mean permittivity, 3.01 comes from the vibration at 155 cm⁻¹ (kinetic energy 51% Sr and 46% O), 1.19 from that at 133 cm⁻¹ (51% Sr, 25% O and 24% Ru) and 0.65 from that at 210 cm⁻¹ (86% O and 14% Sr). The polar vibrations' mean frequency, weighted by what each adds and taken over inverse squares, is 165 cm⁻¹.", "The lowest optical vibration's kinetic energy is 100% O, and the highest one's 100% O.", "Where the gap without exact exchange is narrow or closed, as it is here, HSE06's electronic permittivity can be far off.", "The structure's symmetry forbids piezoelectricity.", "For comparison, the crystal was relaxed again and calculated wholly in PBEsol, with a U of 3.5 eV on Ru. Its volume there is 1.5% smaller. That gives a mean electronic permittivity of 4.00 and a static one of 10.8, with the lowest vibration at 48 cm⁻¹. That relaxation, and any run in PBEsol with phonons or Berry phases, count in this record's times, but not in its values.", "The remaining notes are on the crystal's structure and ground state.", "The crystal lies 28 meV per atom above another structure of this formula, one from our own calculations in space group I4_1/a.", "Without a U, the gap in r²SCAN of a compound with moments on an open d shell can be several times too narrow.", "The ground state leaves out spin–orbit coupling, which is strong on Ru, and can change or remove the moments, and with them the order and any gap."]}, "run_times": {"this_property": ["r²SCAN finite-difference Γ-point phonons with their ground state (12 atoms, 5×5×5 k-mesh, spin-polarised): 6.0 min on 16 vCPUs (AMD EPYC).", "r²SCAN single point with Berry-phase polarisation (12 atoms, 6×6×6 k-mesh, spin-polarised): 77 s on 4 vCPUs (AMD EPYC).", "r²SCAN single point with Berry-phase polarisation, 8 runs (12 atoms, 6×6×6 k-mesh, spin-polarised): 36 to 84 s each on 16 vCPUs (AMD EPYC), summing to 8.4 min.", "HSE06 single point (12 atoms, 45 k-points, spin-polarised): 42 s on 16 vCPUs (AMD EPYC).", "HSE06 DFPT permittivity and Born charges with their ground state (12 atoms, 45 k-points, spin-polarised): 11 min on 32 vCPUs (AMD EPYC).", "PBEsol+U single point, 5 runs (12 atoms, spin-polarised): from 7 s (3×3×3 k-mesh, light settings) to 21 s (192 k-points) on 4 vCPUs (AMD EPYC), summing to 60 s.", "PBEsol+U search for the lowest filling of the orbitals, 2 runs (12 atoms, 3×3×3 k-mesh, spin-polarised, light settings): 6 to 8 s each on 4 vCPUs (AMD EPYC).", "PBEsol+U relaxation (12 atoms, 45 k-points, spin-polarised, 6 steps): 21 s on 4 vCPUs (AMD EPYC).", "PBEsol+U single point with band energies, 2 runs (12 atoms, 192 k-points, spin-polarised): 24 s (bands at 10 k-points) and 31 s (bands at 36 k-points) on 4 vCPUs (AMD EPYC).", "PBEsol+U DFPT Γ-point phonons, permittivity and Born charges with their ground state (12 atoms, 5×5×5 k-mesh, 6×6×6 k-mesh for the field's response in a reduced basis, 800-point k-mesh for the sum of the electric susceptibility, spin-polarised): 4.1 min on 16 vCPUs (AMD EPYC).", "Together these used 12 vCPU-hours."]}}